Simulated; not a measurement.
{"material": "amorphous La₄₉Hf₂₈Zr₂₃ oxide", "family": "amorphous high-κ oxides", "design": {"base": "La", "second": "Zr", "second_percent": 23, "third": "Hf", "third_percent": 28, "fourth": null, "fourth_percent": 0, "nitrogen": 0}, "nominal_atomic_percent": {"Hf": 10.16, "La": 17.79, "O": 63.7, "Zr": 8.35}, "method": "One cell of this glass, which learned potentials quenched from the melt and DFT then relaxed. One cell's values scatter about the glass's. Springs kept the hot anions from pairing. So fast a quench leaves more disorder than a real glass has, and the composition may really crystallise or unmix. VASP then calculated the cells in r²SCAN+rVV10 at one k-point, without spin. A cell counts as relaxed if no force is over 0.15 eV/Å. A learned potential proposes how the ions follow a strain or a field, and directions in which it slides are pinned. That can leave one cell's modulus a fifth too high. The moduli are Voigt's averages, an upper bound. Neighbours are counted within 1.32 times the cation's usual distance to its three nearest anions, and their means are over the cations. The mean bond length averages each kind of bond's median. The formation energy is from the elements' crystals and molecules, whose runs had their own cutoff and k-meshes, with no correction. The electrons' responses are plain r²SCAN's. The spectrum is of independent electrons on a finer mesh, with the empty bands raised by HSE06's shift. Tauc's line is fitted where α is 30,000 to 200,000 per cm, and no gap is given where it ends well below the cells' lowest transitions. The index is at 633 nm, from ε∞ in a finite field, with that spectrum's dispersion.", "check_against_measurements": {"summary": "Against measurements on dense films and bulk glasses of oxides and oxynitrides, this method's mean error, and its root-mean-square error in a change, were: density 1% low and 5% (45 cases); Young's modulus 18% low and 21% (29 cases); index 1% high and 3% (34 cases); dielectric constant κ 3% low and 37% (76 cases); Tauc gap 13% low and 23% (31 cases, and 1 with no value). Over amorphous materials of all sorts, they were 1% high and 2% for 50 bond lengths, and 1% high and 13% for 53 coordination numbers. No formation energy or thermal conductivity was compared.", "properties": {"density": {"bar": "met", "least_change_taken_as_resolved": "12%"}, "Young's modulus": {"bar": "missed, with an error in a change of 21% (23% among films), against a bar of 11% and 64% for predicting no change", "least_change_taken_as_resolved": "26%"}, "refractive index": {"bar": "missed, with an error in a change of 4.1% among films, against a bar of 3.5% and 19% for predicting no change", "least_change_taken_as_resolved": "7%"}, "dielectric constant κ": {"bar": "missed, with an error in a change of 37% (45% among films), against a bar of 15% and 90% for predicting no change", "least_change_taken_as_resolved": "57%"}, "Tauc gap": {"bar": "missed, with an error in a change of 23%, against a bar of 9% and 39% for predicting no change", "least_change_taken_as_resolved": "26%"}, "mean bond length": {"bar": "missed, with an error in a change of 2.7% among films, against a bar of 2% and 22% for predicting no change", "least_change_taken_as_resolved": "4%"}, "mean coordination number": {"bar": "missed, with an error in a change of 13% (15% among films), against a bar of 10% and 69% for predicting no change", "least_change_taken_as_resolved": "17%"}}}, "known_limit": "In the comparison with measurements, five of nine films with much La or Zr had a calculated κ of 1.6 to 1.8 times the measured one, though two of LaLuO₃ had a third too little. So a rise in κ that comes from adding either may not be real.", "atoms_in_the_cell": {"Hf": 11, "La": 18, "O": 65, "Zr": 8}, "density_g_per_cm3": 6.875, "youngs_modulus_gpa": 105.748, "mean_coordination": 6.568, "mean_bond_length_angstrom": 2.319, "formation_energy_ev_per_atom": -3.744, "static_dielectric_constant": 21.712, "refractive_index": 2.072, "tauc_gap_ev": 5.412, "bulk_modulus_gpa": 97.526, "shear_modulus_gpa": 40.078, "electronic_dielectric_constant": 4.164, "hse06_gap_between_levels_at_gamma_ev": 5.269, "failures": [], "structure_from_the_learned_potential": {"cubic_cell_side_angstrom": 11.506, "positions_angstrom": {"Hf": [[3.483, 10.073, 0.863], [6.356, 4.65, 6.427], [0.204, 5.991, 5.739], [10.53, 0.714, 4.246], [2.845, 9.478, 8.719], [1.176, 7.44, 2.707], [6.351, 7.06, 3.869], [2.912, 2.401, 0.243], [8.541, 6.035, 8.526], [10.117, 5.974, 11.497], [6.49, 4.982, 0.838]], "La": [[9.408, 4.769, 3.343], [0.042, 9.836, 0.686], [5.064, 3.743, 9.429], [9.585, 3.086, 6.687], [5.648, 10.434, 3.553], [1.607, 2.896, 5.884], [3.614, 4.6, 3.088], [9.493, 8.569, 3.235], [1.821, 9.909, 4.983], [9.097, 9.522, 9.488], [2.992, 6.523, 11.235], [6.206, 8.525, 7.619], [8.527, 2.476, 9.85], [11.334, 2.3, 1.372], [6.937, 2.185, 4.193], [0.274, 0.572, 8.532], [6.543, 8.267, 0.173], [3.477, 6.616, 6.181]], "O": [[6.78, 3.37, 11.077], [1.733, 7.996, 9.621], [10.512, 4.473, 1.234], [8.398, 9.282, 7.269], [9.223, 0.363, 8.156], [1.966, 8.643, 1.158], [1.056, 7.523, 6.803], [5.552, 6.197, 2.212], [0.491, 5.505, 10.348], [7.38, 0.57, 2.438], [10.872, 7.509, 1.26], [2.487, 0.445, 1.113], [10.156, 7.331, 9.692], [7.165, 0.772, 11.162], [3.718, 0.194, 5.298], [5.408, 10.594, 0.853], [8.92, 9.643, 0.492], [8.179, 6.142, 0.877], [7.928, 4.041, 5.152], [11.223, 10.376, 10.017], [4.678, 4.955, 7.515], [1.07, 0.647, 3.935], [3.242, 2.715, 4.389], [11.098, 6.666, 3.946], [9.716, 10.41, 4.9], [1.169, 5.051, 7.742], [0.29, 9.25, 3.256], [1.114, 2.186, 10.824], [7.101, 3.446, 2.186], [4.608, 10.634, 8.079], [1.963, 5.185, 5.097], [6.944, 8.702, 2.701], [7.161, 6.427, 6.968], [1.683, 10.405, 7.452], [9.751, 1.354, 11.464], [7.529, 7.477, 9.454], [2.05, 2.31, 8.088], [7.627, 4.083, 8.045], [4.603, 3.585, 1.123], [2.183, 5.924, 1.823], [9.12, 4.869, 10.086], [5.303, 5.5, 4.836], [6.668, 9.882, 9.779], [5.386, 5.769, 10.868], [10.213, 6.053, 7.312], [8.762, 1.318, 5.342], [5.444, 8.366, 5.096], [10.963, 4.166, 5.296], [8.28, 6.752, 4.046], [6.549, 11.255, 5.878], [3.42, 10.403, 2.978], [5.781, 1.393, 8.657], [3.342, 10.616, 10.342], [4.964, 1.322, 2.744], [10.813, 2.828, 8.767], [10.32, 11.442, 2.229], [2.932, 4.024, 10.395], [2.145, 2.81, 2.044], [2.436, 7.8, 4.213], [4.316, 8.339, 0.027], [4.594, 1.554, 11.055], [5.69, 2.575, 6.175], [3.937, 8.018, 7.955], [11.264, 1.299, 6.15], [10.068, 2.437, 3.323]], "Zr": [[0.364, 6.808, 8.688], [6.028, 1.907, 1.055], [8.631, 0.046, 0.998], [1.119, 3.695, 9.314], [8.556, 11.071, 6.44], [2.961, 1.065, 3.199], [5.02, 0.717, 6.767], [5.383, 11.386, 9.991]]}}, "structure_relaxed_by_dft": {"cubic_cell_side_angstrom": 11.461, "positions_angstrom": {"Hf": [[3.483, 10.049, 0.876], [6.333, 4.643, 6.401], [0.195, 5.97, 5.695], [10.47, 0.704, 4.234], [2.818, 9.462, 8.687], [1.176, 7.407, 2.675], [6.313, 7.049, 3.846], [2.913, 2.428, 0.253], [8.509, 6.012, 8.494], [10.098, 5.933, 11.446], [6.455, 4.934, 0.846]], "La": [[9.365, 4.74, 3.297], [0.064, 9.812, 0.661], [5.061, 3.711, 9.383], [9.548, 3.094, 6.656], [5.618, 10.391, 3.606], [1.6, 2.873, 5.855], [3.589, 4.589, 3.09], [9.458, 8.528, 3.197], [1.801, 9.842, 4.996], [9.058, 9.502, 9.449], [3.01, 6.51, 11.184], [6.177, 8.49, 7.603], [8.496, 2.423, 9.803], [11.304, 2.249, 1.373], [6.888, 2.175, 4.189], [0.276, 0.59, 8.511], [6.564, 8.186, 0.181], [3.456, 6.574, 6.174]], "O": [[6.762, 3.329, 11.045], [1.732, 7.965, 9.592], [10.499, 4.433, 1.22], [8.383, 9.231, 7.234], [9.171, 0.364, 8.147], [1.964, 8.609, 1.142], [1.025, 7.54, 6.743], [5.523, 6.182, 2.19], [0.485, 5.492, 10.293], [7.361, 0.557, 2.444], [10.847, 7.476, 1.236], [2.454, 0.453, 1.115], [10.099, 7.299, 9.63], [7.172, 0.75, 11.111], [3.683, 0.167, 5.27], [5.381, 10.678, 0.803], [8.884, 9.569, 0.493], [8.162, 6.098, 0.893], [7.886, 4.032, 5.137], [11.21, 10.31, 9.945], [4.662, 4.966, 7.498], [1.047, 0.675, 3.924], [3.248, 2.694, 4.387], [11.047, 6.628, 3.897], [9.634, 10.362, 4.863], [1.195, 5.071, 7.693], [0.296, 9.211, 3.252], [1.119, 2.197, 10.77], [7.064, 3.42, 2.198], [4.565, 10.608, 8.07], [1.951, 5.154, 5.052], [6.904, 8.686, 2.688], [7.145, 6.42, 6.935], [1.668, 10.393, 7.411], [9.758, 1.273, 11.381], [7.492, 7.438, 9.439], [2.11, 2.32, 8.056], [7.574, 4.074, 8.026], [4.591, 3.576, 1.123], [2.175, 5.889, 1.79], [9.085, 4.833, 10.048], [5.272, 5.484, 4.815], [6.651, 9.831, 9.736], [5.382, 5.743, 10.82], [10.176, 6.005, 7.265], [8.716, 1.316, 5.329], [5.425, 8.349, 5.097], [10.921, 4.144, 5.256], [8.232, 6.723, 4.019], [6.494, 11.235, 5.873], [3.413, 10.352, 2.963], [5.795, 1.38, 8.64], [3.294, 10.576, 10.318], [4.942, 1.323, 2.747], [10.795, 2.847, 8.713], [10.291, 11.379, 2.226], [2.932, 4.044, 10.364], [2.127, 2.803, 2.054], [2.44, 7.75, 4.186], [4.341, 8.333, 0.081], [4.567, 1.566, 10.993], [5.639, 2.588, 6.183], [3.903, 8.004, 7.915], [11.211, 1.273, 6.145], [9.998, 2.414, 3.305]], "Zr": [[0.362, 6.806, 8.636], [6.005, 1.848, 1.051], [8.603, 0.018, 1.002], [1.136, 3.706, 9.271], [8.492, 11.033, 6.424], [2.936, 1.05, 3.199], [4.95, 0.746, 6.768], [5.359, 11.326, 9.973]]}}, "run_times": ["melt and quench on the learned potential PET-MAD-S 1.6 (with VASP's single points, to correct its pressure), 6 runs (99 to 102 atoms): 7,723 to 15,906 s each on 4 vCPUs (AMD EPYC).", "r²SCAN+rVV10 relaxation in VASP, 6 runs (99 to 102 atoms): 396 to 2,182 s each on 16 vCPUs (AMD EPYC, Intel Xeon).", "r²SCAN response to a field in VASP, 4 runs (99 to 102 atoms): 2,109 to 5,748 s each on 16 vCPUs (AMD EPYC, Intel Xeon).", "r²SCAN+rVV10 force constants in VASP, 4 runs (99 to 102 atoms): 695 to 2,248 s each on 16 vCPUs (AMD EPYC, Intel Xeon).", "r²SCAN+rVV10 elastic constants in VASP, 6 runs (99 to 102 atoms): 1,728 to 4,019 s each on 16 vCPUs (AMD EPYC, Intel Xeon).", "HSE06 levels in VASP, 4 runs (99 to 102 atoms): 395 to 789 s each on 16 vCPUs (AMD EPYC, Intel Xeon).", "r²SCAN optical spectrum in VASP, 4 runs (99 to 102 atoms): 850 to 1,591 s each on 16 vCPUs (AMD EPYC, Intel Xeon)."]}